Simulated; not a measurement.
{"series": "Core levels after adsorption of TaCl5 on β-Si₃N₄(0001)", "what_changes": "how the surface is ended", "about": "These values are gathered from the members' own records, and the series may have further members that aren't given here. A pair of members is compared in the methods that have both. The methods disagree on it if two put it in opposite orders, each by more than any stated margin, and it's otherwise too close to tell if one is within that margin. Signs are counted likewise. A percentage is null where the mean size is within the margin. Agreement between methods doesn't show that they're right.", "quantities": [{"quantity": "Ta 4f7/2 binding energy from the clean face's vacuum level, in eV", "methods_and_checks": ["Plane-wave PAW DFT in VASP 6.6.1, as the difference of total energies with and without a core hole, corrected on a surface for the hole's periodic images. Each functional takes the same structure, which r²SCAN+rVV10 in our DFT code relaxed, mostly from a learned potential's proposal. Each element's binding energies are tied to one measured line, so the functionals' agreement on their size shows little, and it's their changes between members that test them. The runs have a frozen core, and on our test molecules r²SCAN's 2p shifts of Al, Si, P and S were on average 6 to 7% larger than all-electron PySCF's, by up to 0.6 eV, and some metals' were off by as large a share or more. A small shift whose initial- and final-state parts nearly cancel can be off by a larger one. A member with unlike atoms of an element gives the sort that its note names. Unless the quantity names an element, that atom can be of another element from one member to the next, as the one that binds comes first. Outside metals each face has its own zero, its vacuum level, so a change of binding energy between faces includes that of their potentials, and spectra wouldn't show it as it stands. Members can differ in their site and coverage, and their own records have the known errors."], "members": [{"member": "bare β-Si₃N₄(0001)", "note": "4f7/2 of Ta in TaCl5, bonded to 5 Cl, and to N of the surface; its own record has a doubt; its sort is unchecked against measurements. Its energy was slow to settle, probably as electrons drifted into a level that the hole pulls down, so every functional's value may include some or all of that transfer. Its values, but for PBEsol's, are from a second start, which stops sooner, with less transfer of electrons, and where a transfer is real the first may be the better.", "HSE06": 32.4, "PBEsol": 31.6}, {"member": "β-Si₃N₄(0001) with 6.0 F and 6.0 NH per nm²", "note": "4f7/2 of Ta in TaCl5, bonded to 5 Cl, and to F of the surface; its own record has a doubt; its sort is unchecked against measurements. Its energy was slow to settle, probably as electrons drifted into a level that the hole pulls down, so every functional's value may include some or all of that transfer. Its values, but for PBEsol's, are from a second start, which stops sooner, with less transfer of electrons, and where a transfer is real the first may be the better.", "HSE06": 32.81, "PBEsol": 32.15}, {"member": "β-Si₃N₄(0001) with 6.0 NH₂ and 6.0 NH per nm²", "note": "4f7/2 of Ta in TaCl5, bonded to 5 Cl, and to N of the surface; its own record has a doubt; its sort is unchecked against measurements. Its energy was slow to settle, probably as electrons drifted into a level that the hole pulls down, so every functional's value may include some or all of that transfer.", "r²SCAN": 29.89, "HSE06": 29.97, "PBEsol": 29.29}, {"member": "β-Si₃N₄(0001) with 6.0 OH and 6.0 NH per nm²", "note": "4f7/2 of Ta in TaCl5, bonded to 5 Cl, and to O of the surface; its own record has a doubt; its sort is unchecked against measurements. Its energy was slow to settle, probably as electrons drifted into a level that the hole pulls down, so every functional's value may include some or all of that transfer.", "r²SCAN": 32.29, "HSE06": 32.35, "PBEsol": 31.66}]}, {"quantity": "shift from free TaCl5's Ta bonded to 5 Cl, in eV", "methods_and_checks": ["Plane-wave PAW DFT in VASP 6.6.1, as the difference of total energies with and without a core hole, corrected on a surface for the hole's periodic images. Each functional takes the same structure, which r²SCAN+rVV10 in our DFT code relaxed, mostly from a learned potential's proposal. Each element's binding energies are tied to one measured line, so the functionals' agreement on their size shows little, and it's their changes between members that test them. The runs have a frozen core, and on our test molecules r²SCAN's 2p shifts of Al, Si, P and S were on average 6 to 7% larger than all-electron PySCF's, by up to 0.6 eV, and some metals' were off by as large a share or more. A small shift whose initial- and final-state parts nearly cancel can be off by a larger one. A member with unlike atoms of an element gives the sort that its note names. Unless the quantity names an element, that atom can be of another element from one member to the next, as the one that binds comes first. Outside metals each face has its own zero, its vacuum level, so a change of binding energy between faces includes that of their potentials, and spectra wouldn't show it as it stands. Members can differ in their site and coverage, and their own records have the known errors."], "members": [{"member": "bare β-Si₃N₄(0001)", "note": "4f7/2 of Ta in TaCl5, bonded to 5 Cl, and to N of the surface; counted from free TaCl5's Ta bonded to 5 Cl; its own record has a doubt; its sort is unchecked against measurements. Its energy was slow to settle, probably as electrons drifted into a level that the hole pulls down, so every functional's value may include some or all of that transfer. Its values, but for PBEsol's, are from a second start, which stops sooner, with less transfer of electrons, and where a transfer is real the first may be the better.", "HSE06": -1.45, "PBEsol": -1.65}, {"member": "β-Si₃N₄(0001) with 6.0 F and 6.0 NH per nm²", "note": "4f7/2 of Ta in TaCl5, bonded to 5 Cl, and to F of the surface; counted from free TaCl5's Ta bonded to 5 Cl; its own record has a doubt; its sort is unchecked against measurements. Its energy was slow to settle, probably as electrons drifted into a level that the hole pulls down, so every functional's value may include some or all of that transfer. Its values, but for PBEsol's, are from a second start, which stops sooner, with less transfer of electrons, and where a transfer is real the first may be the better.", "HSE06": -1.03, "PBEsol": -1.1}, {"member": "β-Si₃N₄(0001) with 6.0 NH₂ and 6.0 NH per nm²", "note": "4f7/2 of Ta in TaCl5, bonded to 5 Cl, and to N of the surface; counted from free TaCl5's Ta bonded to 5 Cl; its own record has a doubt; its sort is unchecked against measurements. Its energy was slow to settle, probably as electrons drifted into a level that the hole pulls down, so every functional's value may include some or all of that transfer.", "r²SCAN": -3.95, "HSE06": -3.87, "PBEsol": -3.96}, {"member": "β-Si₃N₄(0001) with 6.0 OH and 6.0 NH per nm²", "note": "4f7/2 of Ta in TaCl5, bonded to 5 Cl, and to O of the surface; counted from free TaCl5's Ta bonded to 5 Cl; its own record has a doubt; its sort is unchecked against measurements. Its energy was slow to settle, probably as electrons drifted into a level that the hole pulls down, so every functional's value may include some or all of that transfer.", "r²SCAN": -1.56, "HSE06": -1.49, "PBEsol": -1.59}]}, {"quantity": "Cl 2p3/2 binding energy from the clean face's vacuum level, in eV", "methods_and_checks": ["Plane-wave PAW DFT in VASP 6.6.1, as the difference of total energies with and without a core hole, corrected on a surface for the hole's periodic images. Each functional takes the same structure, which r²SCAN+rVV10 in our DFT code relaxed, mostly from a learned potential's proposal. Each element's binding energies are tied to one measured line, so the functionals' agreement on their size shows little, and it's their changes between members that test them. The runs have a frozen core, and on our test molecules r²SCAN's 2p shifts of Al, Si, P and S were on average 6 to 7% larger than all-electron PySCF's, by up to 0.6 eV, and some metals' were off by as large a share or more. A small shift whose initial- and final-state parts nearly cancel can be off by a larger one. A member with unlike atoms of an element gives the sort that its note names. Unless the quantity names an element, that atom can be of another element from one member to the next, as the one that binds comes first. Outside metals each face has its own zero, its vacuum level, so a change of binding energy between faces includes that of their potentials, and spectra wouldn't show it as it stands. Members can differ in their site and coverage, and their own records have the known errors."], "members": [{"member": "bare β-Si₃N₄(0001)", "note": "2p3/2 of Cl in TaCl5, bonded to Ta, and to Si of the surface; the mean of 1 at 205.87 and 2 at 206.02 in r²SCAN; its own record has a doubt; its sort is unchecked against measurements", "r²SCAN": 205.97, "HSE06": 206.04, "PBEsol": 205.91}, {"member": "β-Si₃N₄(0001) with 6.0 F and 6.0 NH per nm²", "note": "2p3/2 of Cl in TaCl5, bonded to Ta; the mean of 4 at 204.58 and 1 at 205.56 in r²SCAN; its sort is unchecked against measurements", "r²SCAN": 204.78, "HSE06": 204.81, "PBEsol": 204.75}, {"member": "β-Si₃N₄(0001) with 6.0 NH₂ and 6.0 NH per nm²", "note": "2p3/2 of Cl in TaCl5, bonded to Ta; the mean of 1 at 201.44 and 4 at 202.00 in r²SCAN; its sort is unchecked against measurements", "r²SCAN": 201.89, "HSE06": 201.9, "PBEsol": 201.93}, {"member": "β-Si₃N₄(0001) with 6.0 OH and 6.0 NH per nm²", "note": "2p3/2 of Cl in TaCl5, bonded to Ta; its sort is unchecked against measurements", "r²SCAN": 204.17, "HSE06": 204.17, "PBEsol": 204.2}], "agreement": {"margin": 0.1, "all methods": {"on_each_member's_sign": {"agree": 4, "disagree": 0}, "on_each_pair's_order": {"agree": 6, "disagree": 0}}, "HSE06 against r²SCAN": {"on_each_member's_sign": {"agree": 4, "disagree": 0}, "on_each_pair's_order": {"agree": 6, "disagree": 0}, "mean_difference": 0.0275, "mean_absolute_difference_as_percent_of_the_mean_size": 0.0, "mean_absolute_difference_in_changes_between_members_as_percent_of_their_mean_size": 1.8}, "PBEsol against r²SCAN": {"on_each_member's_sign": {"agree": 4, "disagree": 0}, "on_each_pair's_order": {"agree": 6, "disagree": 0}, "mean_difference": -0.005, "mean_absolute_difference_as_percent_of_the_mean_size": 0.0, "mean_absolute_difference_in_changes_between_members_as_percent_of_their_mean_size": 2.8}}}, {"quantity": "shift from free TaCl5's Cl bonded to Ta, in eV", "methods_and_checks": ["Plane-wave PAW DFT in VASP 6.6.1, as the difference of total energies with and without a core hole, corrected on a surface for the hole's periodic images. Each functional takes the same structure, which r²SCAN+rVV10 in our DFT code relaxed, mostly from a learned potential's proposal. Each element's binding energies are tied to one measured line, so the functionals' agreement on their size shows little, and it's their changes between members that test them. The runs have a frozen core, and on our test molecules r²SCAN's 2p shifts of Al, Si, P and S were on average 6 to 7% larger than all-electron PySCF's, by up to 0.6 eV, and some metals' were off by as large a share or more. A small shift whose initial- and final-state parts nearly cancel can be off by a larger one. A member with unlike atoms of an element gives the sort that its note names. Unless the quantity names an element, that atom can be of another element from one member to the next, as the one that binds comes first. Outside metals each face has its own zero, its vacuum level, so a change of binding energy between faces includes that of their potentials, and spectra wouldn't show it as it stands. Members can differ in their site and coverage, and their own records have the known errors."], "members": [{"member": "bare β-Si₃N₄(0001)", "note": "2p3/2 of Cl in TaCl5, bonded to Ta, and to Si of the surface; the mean of 1 at -0.10 and 2 at 0.05 in r²SCAN; counted from free TaCl5's Cl bonded to Ta (the mean of 5 such atoms, at 205.97 eV in r²SCAN, which lie from 205.54 to 206.26); its own record has a doubt; its sort is unchecked against measurements", "r²SCAN": 0.0, "HSE06": 0.04, "PBEsol": -0.05}, {"member": "β-Si₃N₄(0001) with 6.0 F and 6.0 NH per nm²", "note": "2p3/2 of Cl in TaCl5, bonded to Ta; the mean of 4 at -1.39 and 1 at -0.41 in r²SCAN; counted from free TaCl5's Cl bonded to Ta (the mean of 5 such atoms, at 205.97 eV in r²SCAN, which lie from 205.54 to 206.26); its sort is unchecked against measurements", "r²SCAN": -1.19, "HSE06": -1.19, "PBEsol": -1.22}, {"member": "β-Si₃N₄(0001) with 6.0 NH₂ and 6.0 NH per nm²", "note": "2p3/2 of Cl in TaCl5, bonded to Ta; the mean of 1 at -4.53 and 4 at -3.96 in r²SCAN; counted from free TaCl5's Cl bonded to Ta (the mean of 5 such atoms, at 205.97 eV in r²SCAN, which lie from 205.54 to 206.26); its sort is unchecked against measurements", "r²SCAN": -4.08, "HSE06": -4.1, "PBEsol": -4.04}, {"member": "β-Si₃N₄(0001) with 6.0 OH and 6.0 NH per nm²", "note": "2p3/2 of Cl in TaCl5, bonded to Ta; counted from free TaCl5's Cl bonded to Ta (the mean of 5 such atoms, at 205.97 eV in r²SCAN, which lie from 205.54 to 206.26); its sort is unchecked against measurements", "r²SCAN": -1.8, "HSE06": -1.83, "PBEsol": -1.77}], "agreement": {"margin": 0.1, "all methods": {"on_each_member's_sign": {"agree": 3, "disagree": 0, "too_close_to_tell": 1}, "on_each_pair's_order": {"agree": 6, "disagree": 0}}, "HSE06 against r²SCAN": {"on_each_member's_sign": {"agree": 3, "disagree": 0, "too_close_to_tell": 1}, "on_each_pair's_order": {"agree": 6, "disagree": 0}, "mean_difference": -0.0025, "mean_absolute_difference_as_percent_of_the_mean_size": 1.3, "mean_absolute_difference_in_changes_between_members_as_percent_of_their_mean_size": 1.8}, "PBEsol against r²SCAN": {"on_each_member's_sign": {"agree": 3, "disagree": 0, "too_close_to_tell": 1}, "on_each_pair's_order": {"agree": 6, "disagree": 0}, "mean_difference": -0.0025, "mean_absolute_difference_as_percent_of_the_mean_size": 2.1, "mean_absolute_difference_in_changes_between_members_as_percent_of_their_mean_size": 2.6}}}, {"quantity": "shift from the substrate's own line, of a surface atom that the species has changed, in eV", "methods_and_checks": ["Plane-wave PAW DFT in VASP 6.6.1, as the difference of total energies with and without a core hole, corrected on a surface for the hole's periodic images. Each functional takes the same structure, which r²SCAN+rVV10 in our DFT code relaxed, mostly from a learned potential's proposal. Each element's binding energies are tied to one measured line, so the functionals' agreement on their size shows little, and it's their changes between members that test them. The runs have a frozen core, and on our test molecules r²SCAN's 2p shifts of Al, Si, P and S were on average 6 to 7% larger than all-electron PySCF's, by up to 0.6 eV, and some metals' were off by as large a share or more. A small shift whose initial- and final-state parts nearly cancel can be off by a larger one. A member with unlike atoms of an element gives the sort that its note names. Unless the quantity names an element, that atom can be of another element from one member to the next, as the one that binds comes first. Outside metals each face has its own zero, its vacuum level, so a change of binding energy between faces includes that of their potentials, and spectra wouldn't show it as it stands. Members can differ in their site and coverage, and their own records have the known errors."], "members": [{"member": "bare β-Si₃N₄(0001)", "note": "2p3/2 of surface Si bonded to 3 N, and to Cl of the species; the mean of 2 at 0.19 and 1 at 1.27 in r²SCAN; its own record has a doubt; its sort is unchecked against measurements", "r²SCAN": 0.55, "HSE06": 0.63, "PBEsol": 0.5}, {"member": "β-Si₃N₄(0001) with 6.0 NH₂ and 6.0 NH per nm²", "note": "1s of surface N bonded to H and Si, and to Ta of the species; its sort is unchecked against measurements", "r²SCAN": 0.06, "HSE06": 0.09, "PBEsol": 0.03}, {"member": "β-Si₃N₄(0001) with 6.0 OH and 6.0 NH per nm²", "note": "1s of surface N bonded to 2 H and 2 Si; its sort is unchecked against measurements", "r²SCAN": 2.9, "HSE06": 2.93, "PBEsol": 2.69}], "agreement": {"margin": 0.1, "all methods": {"on_each_member's_sign": {"agree": 2, "disagree": 0, "too_close_to_tell": 1}, "on_each_pair's_order": {"agree": 3, "disagree": 0}}, "HSE06 against r²SCAN": {"on_each_member's_sign": {"agree": 2, "disagree": 0, "too_close_to_tell": 1}, "on_each_pair's_order": {"agree": 3, "disagree": 0}, "mean_difference": 0.0467, "mean_absolute_difference_as_percent_of_the_mean_size": 4.0, "mean_absolute_difference_in_changes_between_members_as_percent_of_their_mean_size": 1.8}, "PBEsol against r²SCAN": {"on_each_member's_sign": {"agree": 2, "disagree": 0, "too_close_to_tell": 1}, "on_each_pair's_order": {"agree": 3, "disagree": 0}, "mean_difference": -0.0967, "mean_absolute_difference_as_percent_of_the_mean_size": 8.3, "mean_absolute_difference_in_changes_between_members_as_percent_of_their_mean_size": 6.3}}}]}